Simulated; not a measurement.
{"material": "amorphous SiO₂/largely crystalline HfO₂ with an oxide layer of 75% Ti and 25% Eu", "family": "dipole layers between amorphous silica and largely crystalline hafnia", "design": {"dopant": "Eu", "codopant": "Ti", "share": 75}, "added_cations_1e14_per_cm2": {"Eu": 1.81, "Ti": 5.44}, "method": "Learned potentials made this structure. NEP89 quenched the two films, and PET-MAD relaxed them, and then, with every mass set to 25 u, melted the middle of the stack at 5000 K, held it at 3200 K for 4.5 ps, cooled it to 1400 K in 9 ps and then to 100 K, and relaxed it. r²SCAN in VASP at 420 eV (PAW, Γ point, dipole correction) then relaxed it for up to 12 steps, towards 0.12 eV/Å. Atoms tagged 0 stayed where the potentials put them, and those tagged 2 moved as one body. A threshold shift is the vacuum step of a blank, which is the same stack with a layer of HfO₂, less this stack's. The learned potential is poor for open 4f shells, so it melted Y in place of Eu, and only the DFT relaxation tells the two apart. There Eu is trivalent, with its 4f electrons held in the core, so their levels are left out of the gap. Our DFT code has no PAW file of Eu, Gd or Yb with 4f in the core, so VASP calculated these cells. The undoped ones are our DFT code's.", "check_against_measurements": "This method missed its check: for six elements, differences between mean shifts were 0.32 V off, where 0.25 was allowed and predicting no change gives 0.44. That supports a large change's direction, and not its size. The other quantities are unchecked. No measured shift was compared for Eu. Measured with Ti alone, in other stacks: about +0.25 V for 1 nm of its oxide (Maeng et al., Applied Physics Letters 96, 082905, 2010).", "limits": "There is no silicon channel, gate metal or fixed charge, and the layer was put at the interface by hand. The potentials have no explicit long-range electrostatics. PET-MAD's energies favour large dipoles more than r²SCAN's do, so it probably exaggerates differences between layers. The slab's free faces can set its gap. The melt's height is fixed by an assumed volume for each oxide, which the added thickness mostly repeats.", "note": "This is one small glass. Its step scatters from glass to glass by 0.6 to 1.2 V, depending on the layer, so only the mean of many is a prediction. A state's shares are of its weight inside VASP's PAW spheres, and another division would give other shares.", "zero_of_the_shifts": "The blank only adds HfO₂ to HfO₂, which should shift nothing, yet its vacuum step lies 0.26 ± 0.05 V from that of the stack with no layer, for an unknown cause. So the zero of these shifts is unsure by about that much, and those from the blank were mostly more negative than the measured ones. This layer's mean shift is negative from the blank and positive from the stack with no layer, so the calculation doesn't show which way it moves a threshold.", "threshold_shift_of_all_cells_V": {"mean": -0.197, "standard_error": 0.057, "cells": 125, "mean_from_the_stack_with_no_layer": 0.061}, "r2SCAN": {"vacuum_step_hafnia_less_silica_eV": -1.789, "slab_gap_eV": 3.01, "highest_filled_state_shares": {"Si": 0.0, "O": 0.95, "Hf": 0.01, "Eu": 0.01, "Ti": 0.02}, "lowest_empty_state_shares": {"Si": 0.0, "O": 0.08, "Hf": 0.02, "Eu": 0.0, "Ti": 0.89}, "threshold_shift_V": -0.516, "largest_force_left_eV_per_angstrom": 0.091, "dopants": {"Eu": {"effective_coordination_number": 7.38, "oxygen_bond_angstrom": 2.394, "share_of_its_oxygens_on_Si": 0.27, "share_of_its_oxygens_on_Hf": 0.73}, "Ti": {"effective_coordination_number": 4.61, "oxygen_bond_angstrom": 1.892, "share_of_its_oxygens_on_Si": 0.46, "share_of_its_oxygens_on_Hf": 0.42}}, "Si_O_Si_bridges": 42, "oxygens_on_one_Si": 12, "O_O_bonds": 0}, "structure_from_the_learned_potentials": {"cell_angstrom": [10.5, 10.5, 29.0], "elements": "Si O Si Si Si O O Si O O Si O O O O O Si O Si O O O O Si O Si Si O O O O Si O O O Si Si Si O O O Si Si Si Si O Si O O O O O O Si O O Si O O O O O O O O O Si O O Si O O Hf Hf O O O O Hf O Hf O O O O O O O Hf O O O O Hf Hf O O O Hf Hf O O Hf Hf O O O Hf O O O O O O O Hf Hf O Hf O O O O O O O O Hf O Hf O Hf Hf O O Hf O Hf O Hf O Hf Hf O Eu O Ti O O O Ti O O Ti O O Ti O O O O O O Ti Eu Ti O", "tags": "00010100000110000111010101100011010000111011011010101100001101001110101121222121112211121121222212212221221122112221221111221112121121122122111111111111111111111111111", "positions_angstrom": [[4.517, 4.554, 6.174], [3.075, 4.313, 6.867], [4.161, 9.939, 6.191], [7.945, 8.699, 13.925], [8.043, 7.101, 6.257], [4.195, 0.585, 10.247], [4.951, 3.144, 5.518], [3.866, 0.668, 8.672], [1.1, 3.578, 8.534], [8.564, 9.489, 8.623], [5.426, 1.963, 6.534], [0.187, 1.853, 12.305], [7.759, 5.643, 10.934], [9.339, 2.092, 8.262], [1.422, 2.11, 6.427], [8.844, 5.83, 5.66], [1.598, 0.598, 7.007], [6.674, 4.957, 14.014], [3.588, 0.609, 11.75], [8.676, 0.203, 11.136], [9.036, 8.365, 6.319], [3.984, 10.07, 16.364], [6.899, 2.22, 7.1], [6.002, 6.433, 13.899], [2.257, 0.732, 8.486], [6.655, 6.833, 10.884], [8.578, 9.329, 10.259], [7.51, 6.721, 7.754], [4.508, 1.939, 7.888], [8.569, 0.456, 6.365], [1.176, 7.723, 12.457], [10.186, 7.524, 11.891], [5.689, 4.797, 7.281], [5.598, 7.691, 18.264], [2.621, 10.382, 5.972], [6.006, 6.187, 8.053], [9.541, 4.578, 6.376], [8.461, 1.982, 6.881], [9.024, 7.961, 12.958], [5.726, 6.324, 9.643], [9.906, 8.404, 10.574], [9.264, 9.726, 7.155], [6.206, 0.783, 13.404], [10.494, 9.339, 15.335], [1.624, 3.633, 6.981], [3.233, 3.531, 16.187], [1.54, 2.433, 12.943], [5.227, 0.574, 5.72], [4.669, 6.408, 14.838], [0.638, 4.596, 6.116], [8.756, 3.84, 12.623], [5.017, 7.252, 7.332], [7.296, 8.314, 10.626], [1.951, 8.932, 13.164], [9.304, 4.631, 8.009], [4.519, 5.859, 5.183], [5.155, 7.275, 5.706], [0.322, 10.137, 7.2], [1.772, 5.927, 15.289], [2.937, 8.4, 14.325], [6.736, 7.377, 5.322], [1.632, 4.03, 13.235], [4.384, 8.617, 5.285], [4.37, 9.854, 7.831], [8.911, 9.487, 14.996], [9.583, 3.641, 10.407], [9.056, 4.829, 11.389], [8.979, 3.137, 5.859], [0.822, 9.738, 14.019], [10.008, 3.449, 8.894], [4.72, 0.486, 12.878], [10.184, 5.932, 11.628], [3.741, 2.923, 22.297], [2.102, 6.392, 19.702], [8.984, 1.512, 21.812], [3.743, 1.551, 23.771], [1.994, 4.041, 21.995], [8.898, 10.493, 18.169], [0.242, 2.926, 22.292], [7.193, 2.705, 20.098], [5.442, 1.276, 19.676], [0.25, 7.945, 16.145], [5.489, 1.512, 21.811], [3.739, 6.81, 23.742], [2.94, 7.49, 17.372], [0.169, 0.121, 19.911], [6.946, 9.909, 16.592], [1.996, 9.297, 21.983], [5.66, 6.278, 19.62], [3.743, 2.668, 20.11], [7.241, 4.371, 23.815], [0.474, 7.889, 19.833], [3.738, 4.368, 23.817], [0.244, 8.181, 22.263], [5.489, 5.519, 23.381], [8.99, 4.038, 22.0], [7.244, 0.096, 20.054], [3.747, 9.607, 23.801], [8.994, 0.256, 23.389], [0.067, 9.336, 18.343], [5.489, 4.039, 22.005], [0.243, 4.371, 23.81], [7.244, 8.177, 22.267], [3.644, 3.744, 18.276], [0.24, 6.811, 23.735], [5.487, 6.766, 21.789], [2.019, 10.067, 18.246], [9.119, 6.572, 19.624], [5.498, 9.295, 21.986], [1.993, 6.77, 21.785], [1.752, 2.365, 18.194], [5.452, 10.154, 18.459], [7.238, 1.553, 23.772], [0.245, 9.608, 23.801], [0.243, 1.552, 23.762], [8.906, 1.326, 19.755], [3.745, 8.178, 22.265], [7.238, 6.811, 23.744], [7.306, 3.696, 18.126], [3.552, 7.885, 20.094], [0.26, 5.335, 20.008], [9.613, 5.518, 17.746], [8.985, 6.767, 21.786], [7.248, 9.608, 23.806], [7.513, 5.326, 19.443], [3.841, 5.341, 19.839], [5.486, 4.579, 18.097], [1.993, 5.519, 23.374], [0.25, 0.032, 16.418], [7.238, 2.924, 22.298], [0.215, 2.65, 20.214], [7.234, 9.149, 18.559], [8.991, 5.518, 23.376], [3.725, 0.08, 20.059], [7.296, 7.774, 20.185], [5.496, 0.256, 23.39], [1.997, 1.514, 21.81], [0.315, 3.87, 18.522], [8.994, 9.296, 21.984], [1.997, 0.257, 23.387], [6.108, 1.266, 14.972], [2.014, 1.104, 19.794], [3.814, 9.036, 18.456], [6.69, 1.786, 17.78], [2.403, 1.118, 16.433], [1.753, 1.991, 14.537], [8.839, 1.774, 12.367], [2.621, 9.836, 12.03], [8.946, 8.011, 18.223], [2.001, 5.003, 18.188], [8.171, 4.07, 14.47], [7.002, 7.552, 14.545], [0.422, 3.999, 16.225], [3.153, 7.115, 15.567], [9.244, 5.57, 14.855], [5.826, 6.805, 12.302], [10.415, 5.924, 16.108], [2.766, 1.97, 11.988], [8.823, 2.003, 14.233], [7.03, 9.868, 13.331], [9.172, 2.653, 18.164], [7.783, 3.541, 16.158], [4.273, 1.779, 17.776], [1.887, 3.978, 15.098], [8.425, 1.183, 16.238], [5.508, 0.555, 16.631], [6.939, 1.846, 12.458]]}, "structure_after_r2SCAN": {"cell_angstrom": [10.5, 10.5, 29.0], "elements": "Si O Si Si Si O O Si O O Si O O O O O Si O Si O O O O Si O Si Si O O O O Si O O O Si Si Si O O O Si Si Si Si O Si O O O O O O Si O O Si O O O O O O O O O Si O O Si O O Hf Hf O O O O Hf O Hf O O O O O O O Hf O O O O Hf Hf O O O Hf Hf O O Hf Hf O O O Hf O O O O O O O Hf Hf O Hf O O O O O O O O Hf O Hf O Hf Hf O O Hf O Hf O Hf O Hf Hf O Eu O Ti O O O Ti O O Ti O O Ti O O O O O O Ti Eu Ti O", "tags": "00010100000110000111010101100011010000111011011010101100001101001110101121222121112211121121222212212221221122112221221111221112121121122122111111111111111111111111111", "positions_angstrom": [[4.517, 4.554, 6.174], [3.075, 4.313, 6.867], [4.161, 9.939, 6.191], [8.196, 8.469, 13.897], [8.043, 7.101, 6.257], [4.316, 0.494, 10.202], [4.951, 3.144, 5.518], [3.866, 0.668, 8.672], [1.1, 3.578, 8.534], [8.564, 9.489, 8.623], [5.426, 1.963, 6.534], [0.388, 1.694, 12.231], [7.829, 5.506, 10.988], [9.339, 2.092, 8.262], [1.422, 2.11, 6.427], [8.844, 5.83, 5.66], [1.598, 0.598, 7.007], [6.877, 4.738, 14.031], [3.797, 0.429, 11.727], [8.833, 0.035, 11.14], [9.036, 8.365, 6.319], [4.327, 9.592, 16.368], [6.899, 2.22, 7.1], [6.228, 6.221, 13.927], [2.257, 0.732, 8.486], [6.737, 6.711, 10.91], [8.67, 9.19, 10.228], [7.51, 6.721, 7.754], [4.508, 1.939, 7.888], [8.569, 0.456, 6.365], [1.363, 7.556, 12.26], [10.352, 7.357, 11.758], [5.689, 4.797, 7.281], [5.928, 7.31, 18.236], [2.621, 10.382, 5.972], [6.006, 6.187, 8.053], [9.541, 4.578, 6.376], [8.461, 1.982, 6.881], [9.234, 7.757, 12.88], [5.791, 6.26, 9.661], [9.998, 8.239, 10.458], [9.264, 9.726, 7.155], [6.429, 0.546, 13.395], [10.782, 9.018, 15.301], [1.624, 3.633, 6.981], [3.569, 3.138, 16.149], [1.739, 2.237, 12.905], [5.227, 0.574, 5.72], [4.932, 6.194, 14.924], [0.638, 4.596, 6.116], [8.937, 3.682, 12.641], [5.017, 7.252, 7.332], [7.402, 8.182, 10.644], [2.184, 8.668, 13.065], [9.304, 4.631, 8.009], [4.519, 5.859, 5.183], [5.155, 7.275, 5.706], [0.322, 10.137, 7.2], [2.098, 5.611, 15.32], [3.156, 8.051, 14.194], [6.736, 7.377, 5.322], [1.852, 3.822, 13.239], [4.384, 8.617, 5.285], [4.37, 9.854, 7.831], [9.204, 9.202, 14.965], [9.575, 3.504, 10.404], [9.135, 4.696, 11.412], [8.979, 3.137, 5.859], [1.094, 9.459, 13.986], [10.008, 3.449, 8.894], [4.956, 0.265, 12.824], [10.317, 5.761, 11.521], [4.114, 2.515, 22.246], [2.46, 6.023, 19.639], [9.357, 1.104, 21.761], [4.116, 1.142, 23.72], [2.366, 3.632, 21.944], [9.241, 10.113, 18.166], [0.615, 2.518, 22.241], [7.561, 2.32, 20.081], [5.796, 0.883, 19.649], [0.567, 7.609, 16.063], [5.862, 1.104, 21.76], [4.112, 6.402, 23.691], [3.155, 7.14, 17.45], [0.518, -0.243, 19.882], [7.295, 9.548, 16.58], [2.369, 8.889, 21.932], [5.998, 5.9, 19.584], [4.108, 2.28, 20.064], [7.614, 3.963, 23.764], [0.817, 7.514, 19.807], [4.111, 3.96, 23.766], [0.617, 7.772, 22.212], [5.862, 5.11, 23.33], [9.363, 3.63, 21.949], [7.599, -0.283, 20.024], [4.12, 9.198, 23.75], [9.367, -0.152, 23.338], [0.415, 8.976, 18.336], [5.862, 3.63, 21.954], [0.616, 3.963, 23.759], [7.617, 7.769, 22.216], [3.987, 3.36, 18.243], [0.613, 6.402, 23.684], [5.86, 6.357, 21.738], [2.354, 9.708, 18.233], [9.478, 6.198, 19.587], [5.871, 8.887, 21.935], [2.366, 6.362, 21.734], [2.1, 2.001, 18.159], [5.807, 9.761, 18.456], [7.611, 1.144, 23.722], [0.618, 9.2, 23.75], [0.616, 1.144, 23.711], [9.257, 0.945, 19.722], [4.118, 7.77, 22.214], [7.611, 6.403, 23.693], [7.629, 3.328, 18.152], [3.931, 7.493, 20.077], [0.621, 4.964, 19.97], [9.969, 5.163, 17.743], [9.358, 6.359, 21.735], [7.621, 9.199, 23.755], [7.863, 4.963, 19.414], [4.182, 4.966, 19.784], [5.824, 4.19, 18.095], [2.366, 5.11, 23.323], [0.565, -0.323, 16.412], [7.612, 2.516, 22.247], [0.592, 2.266, 20.172], [7.589, 8.773, 18.542], [9.364, 5.11, 23.325], [4.074, -0.298, 20.015], [7.654, 7.393, 20.138], [5.869, -0.152, 23.339], [2.37, 1.106, 21.759], [0.665, 3.501, 18.504], [9.366, 8.887, 21.933], [2.37, -0.152, 23.336], [6.331, 0.958, 14.984], [2.361, 0.733, 19.748], [4.15, 8.672, 18.463], [7.019, 1.414, 17.799], [2.741, 0.744, 16.344], [1.982, 1.726, 14.467], [9.032, 1.602, 12.297], [2.854, 9.638, 11.988], [9.305, 7.647, 18.199], [2.354, 4.604, 18.162], [8.363, 3.79, 14.478], [7.275, 7.314, 14.534], [0.736, 3.662, 16.206], [3.394, 6.892, 15.588], [9.492, 5.253, 14.87], [5.96, 6.653, 12.36], [10.715, 5.585, 16.092], [2.985, 1.786, 11.984], [9.064, 1.795, 14.181], [7.274, 9.645, 13.328], [9.512, 2.304, 18.153], [8.052, 3.24, 16.185], [4.602, 1.376, 17.744], [2.211, 3.673, 15.09], [8.763, 0.882, 16.217], [5.832, 0.153, 16.636], [7.138, 1.669, 12.495]]}, "run_times": ["melt and quench of 2 cells with the learned potential PET-MAD, 64 runs (167 atoms): 2,162 to 5,588 s each on 4 vCPUs (AMD EPYC, Intel Xeon).", "r²SCAN relaxation in VASP, 128 runs (167 atoms): 905 to 18,581 s each on 16 vCPUs (AMD EPYC, Intel Xeon).", "HSE06 single point in VASP, 4 runs (167 atoms): 1,545 to 2,309 s each on 16 vCPUs (AMD EPYC)."]}